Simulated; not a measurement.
{"formula": "Sr6BiFe(BO3)6", "space_group": "R-3", "property": "relaxed structure and formation energy", "method": {"name": "r²SCAN+U (U = 2.5 eV on Fe)", "program": "our DFT code", "known_error": "On oxides and halides with a U in our tests, it missed measured formation enthalpies by 0.03 eV per atom and volumes by 1% on average. Its competing phases and elements may have used any of our builds. Put on one zero, their energies agreed within 0.13 meV per atom in nine of ten, but about one magnetic run in fifty ended in another state."}, "notes": ["A learned potential took the relaxation's first steps, and DFT finished it. No distortion of lower symmetry was looked for, except any that an order of spins or orbitals brings, so the crystal may be unstable against one.", "The values with spin–orbit coupling rest on a further run, with no atom moved and the spins started along c. All the others leave it out. In our tests on six compounds, our DFT code and VASP differed by 0.01 eV per atom on average in the coupling's effect on the formation energy.", "The hull is built from a list of measured and predicted phases of these elements, in the same method. Most of those were relaxed by a learned potential and then loosely by DFT, which in a few left the potential's cell as it was.", "The energies of the metals with a U, and of O₂, F₂ and Cl₂, each have a shift that is fitted to measured formation enthalpies.", "A label such as O1 counts that element's sites, in the structure's order.", "Our list of phases has no other structure of this formula, so none was compared.", "In our tests on oxides, the gap in r²SCAN with a U missed measured ones by 0.5 eV on average, and was about as often too wide as too narrow.", "r²SCAN+U can choose the wrong magnetic order, or give one to a crystal that really has none."], "caution": "Some of these results are doubtful; see the notes after them.", "values": {"formation_energy_eV_per_atom": -2.879, "energy_above_hull_meV_per_atom": 0, "band_gap_eV": 2.39, "gap_is_direct": false, "least_direct_gap_eV": 2.42, "density_g_per_cm3": 4.73, "volume_Å3_per_atom": 12.55, "magnetic_order": "ferromagnetic", "kind_of_order_is_decided_in_this_method": false, "net_moment_μB_per_formula_unit": 5.0, "formation_energy_with_spin_orbit_eV_per_atom": -2.862, "band_gap_with_spin_orbit_eV": 2.34, "dimensions_of_bonding": 3, "is_polar": false, "nearest_neighbours_Å": {"B–O": 1.36, "Fe–O": 2.03, "Bi–O": 2.36, "Sr–O": 2.52}, "neighbours": {"Sr": "9 O at 2.52 to 2.92 Å", "Bi": "6 O at 2.36 Å [BiO₆ octahedron, angles 87 to 93°]", "Fe": "6 O at 2.03 Å [FeO₆ octahedron, angles 84 to 96°]", "B": "3 O (1 at 1.36 and 2 at 1.39 Å)", "O1": "1 B at 1.36 Å and 4 Sr (2 at 2.59, 1 at 2.77 and 1 at 2.92 Å)", "O2": "1 B at 1.39 Å, 1 Bi at 2.36 Å and 2 Sr at 2.52 and 2.61 Å", "O3": "1 B at 1.39 Å, 1 Fe at 2.03 Å (B–O–Fe 137°) and 3 Sr (1 at 2.64, 1 at 2.72 and 1 at 2.84 Å)"}, "shortest_distances_of_other_pairs_Å": {"Sr–B": 2.92, "Sr–Fe": 3.4, "Sr–Sr": 3.91}, "lowest_mixture_of_other_formulas": [{"formula": "Sr3(BO3)2", "space_group": "R-3c", "share_of_atoms": 0.43, "formation_energy_eV_per_atom": -3.178, "structure_is_from": "the Materials Project"}, {"formula": "SrB2O4", "space_group": "P2_1/c", "share_of_atoms": 0.273, "formation_energy_eV_per_atom": -3.008, "structure_is_by_analogy": true}, {"formula": "SrBiO(BO3)", "space_group": "P2_1/c", "share_of_atoms": 0.219, "formation_energy_eV_per_atom": -2.496, "structure_is_by_analogy": true}, {"formula": "Fe2O3", "space_group": "R-3c", "share_of_atoms": 0.078, "formation_energy_eV_per_atom": -1.703, "structure_is_from": "the Materials Project"}], "energy_above_that_mixture_meV_per_atom": -12}, "structure": {"cell": {"a": 12.272, "c": 9.237}, "sites": [["Sr", "18f", 0.0428, 0.4706, 0.3056], ["Bi", "3a", 0, 0, 0], ["Fe", "3b", 0, 0, 0.5], ["B", "18f", 0.0573, 0.1951, 0.2435], ["O", "18f", 0.004, 0.2613, 0.1915], ["O", "18f", 0.0349, 0.8678, 0.156], ["O", "18f", 0.0433, 0.1588, 0.3876]], "relaxed_in": "r²SCAN+U (U = 2.5 eV on Fe)", "before_relaxation": {"source": "a calculated one from the Materials Cloud three-dimensional crystals database, as copied in the data set Massive Atomic Diversity", "space_group": "R-3", "cell": {"a": 12.191, "c": 9.224}, "sites": [["Sr", "18f", 0.0438, 0.4708, 0.3057], ["Bi", "3a", 0, 0, 0], ["Fe", "3b", 0, 0, 0.5], ["B", "18f", 0.0572, 0.1957, 0.2428], ["O", "18f", 0.0026, 0.2619, 0.1908], ["O", "18f", 0.0345, 0.8669, 0.1551], ["O", "18f", 0.0444, 0.1599, 0.3878]]}}, "notes_on_the_results": {"notes": ["Another state ties with parallel spins, which are shown by convention.", "Through its 9 O, Sr shares faces with 2 Sr and 1 Fe, edges with 5 Sr and 3 B, and corners with 4 Sr, 2 Bi and 3 B. Through its 6 O, Bi shares corners with 12 Sr and 6 B. Through its 6 O, Fe shares faces with 6 Sr, and corners with 6 B. Through its 3 O, B shares edges with 3 Sr, and corners with 3 Sr, 1 Bi and 1 Fe.", "The formation energy is relative to fcc Sr (ferromagnetic in r²SCAN, unlike the real metal; the moments lower that metal by about 8 meV per Sr atom), rhombohedral Bi, Fe's fitted energy, α-rhombohedral B and O₂'s fitted energy.", "The SrB₂O₄ in the mixture lies 7 meV per atom below a measured form, which is in space group Pbcn (COD 2004652).", "The magnetic order is undecided, since the lowest states are too close to rank with confidence. The spins lie 7.7 Å or more apart and hardly couple, so they would be paramagnetic at all but the lowest temperatures.", "Occupations of the d shells' natural orbitals, out of 1 for each spin, with U = 2.5 eV on Fe: Fe, majority 1.00 × 3, 0.99 × 2 and minority 0.25 × 2, 0.09 × 2, 0.06.", "The band gap is indirect, from a point near k = (0.99, −0.94, 0.07) to the zone-boundary point k = (0, 1, 0.5). At their nearest, the two edges' k-points lie 0.29 Å⁻¹ apart. Both edges of the gap belong to the minority spin. The least direct gap within one spin lies at a point near k = (0.96, −0.91, 0.09). Here k is in the reciprocal axes of the conventional cell."]}, "run_times": {"relaxation_and_ground_state": ["The learned potential PET-OMat, first guess at the structure, which DFT may not use (32 atoms): 11 s on 4 vCPUs (AMD EPYC).", "Our DFT code, r²SCAN+U single point, 9 runs (spin-polarised): from 7 s (32 atoms, 32 k-points, light settings) to 21 s (64 atoms, 50 k-points) on 16 vCPUs (AMD EPYC), summing to 2.1 min.", "Our DFT code, r²SCAN+U relaxation (32 atoms, 3×3×3 k-mesh, spin-polarised, 7 steps): 14 s on 16 vCPUs (AMD EPYC).", "Our DFT code, r²SCAN+U single point (32 atoms, 3×3×3 k-mesh, light settings): 14 s on 4 vCPUs (AMD EPYC).", "Our DFT code, r²SCAN+U single point with band energies, 4 runs (32 atoms, spin-polarised): from 14 s (3×3×3 k-mesh, bands at 12 k-points) to 34 s (100 k-points, bands at 52 k-points) on 16 vCPUs (AMD EPYC), summing to 94 s.", "Our DFT code, r²SCAN+U+SOC single point with band energies (32 atoms, 3×3×3 k-mesh, bands at 12 k-points): 98 s on 16 vCPUs (AMD EPYC).", "Together these used 90 vCPU-minutes."]}}